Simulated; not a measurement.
{"property": "migration barrier, by several methods", "host": "AlN", "host_structure": "wurtzite", "defect": "interstitial La", "charge": 3, "unpaired_electrons": 0, "definition": "The highest point of the lowest path that was found on which the guest can travel without end in at least one direction, counted from the defect's lowest form (a form is a relaxed local minimum), at a fixed charge and spin. As for diffusion in equilibrium, the path needn't pass through that form, though a guest that starts there has to get out of it first. The guest may take a host atom's site while that atom stays beside it (within 3.3 Å for the lowest form, unless the path has a lower one, and about 4.7 Å on the way, or 0.3 Å more in the larger cell). It leaves out the energy to form the defect, and any trapping at others. That path is r²SCAN's, for travel within the (0 0 1) plane. Only this charge was tried. It needn't be the stable one at a given Fermi level.", "in_every_method": "The structures are r²SCAN's, in fixed supercells on the host's r²SCAN lattice, and the other methods' values are at those. A method shares the doubts of those that it builds on. There is no zero-point, thermal or spin–orbit term, and the two functionals have no added dispersion term. The values are for supercells with no spin polarisation, and a state with opposite moments on two parts of the defect can be lower. A charged cell has a uniform background, and no correction, which would nearly cancel in a barrier.", "check_against_measurements": "Only the two functionals were set against measurements of anything like this defect. The search can miss a lower form or path, which no later method would mend, and a measured barrier can include trapping or be along a harder direction.", "methods": [{"method": "r²SCAN", "program": "dft", "how": "Plane-wave PAW DFT, on the host's r²SCAN lattice, with the supercell fixed and all atoms free. Forms were relaxed from many starts and joined by climbing-image elastic bands, in r²SCAN at 420 eV, in 96 sites with one mean-value k-point. The search then went on from its low forms and hops in 300 sites with the Γ point. In all it took 152 relaxations and 121 bands in r²SCAN. r²SCAN's barrier is from single points on the deciding structures, at 520 eV with one mean-value k-point. Those runs were made earlier, and aren't among the times below.", "known_error": "It missed 10 loosely measured barriers of interstitials, most in nitrides, by 0.43 eV on average (at worst 1.15 too low).", "doubts": ["Some of these results are doubtful; see the notes after them."], "barrier_eV": 1.63, "notes_on_the_results": {"doubts": ["In r²SCAN a form with the displaced host atom further from the guest, or the host further rearranged, lies up to 1.0 eV below the lowest compact form. It isn't the zero here, so the barrier may be too low by that much, or the defect may break up before it travels."]}}, {"method": "HSE06", "program": "dft", "how": "r²SCAN's value, plus the change from r²SCAN to HSE06 in self-consistent single points, in 96 sites at 520 eV with one mean-value k-point.", "known_error": "With its own structures it did about as well as r²SCAN on those.", "doubts": ["Some of these results are doubtful; see the notes after them."], "barrier_eV": 1.62, "notes_on_the_results": {"doubts": ["r²SCAN's value in the smaller cell, where this and the later corrections are taken, differs from the larger cell's by 0.29 eV."]}}, {"method": "RPA+ on r²SCAN's orbitals", "program": "dft", "how": "r²SCAN's value, plus the change from r²SCAN to exact exchange with random-phase correlation and a local short-range correction, evaluated once on r²SCAN's orbitals. That is for the whole cell of 96 sites at 500 eV, without the cores' correlation, at the one k-point (½, ½, 0).", "known_error": "It wasn't checked on this sort of defect, and was no nearer than r²SCAN to other guests' measured barriers. Another k-point moved its change by up to 0.24 eV in a test with a small gap, and by 0.03 or less in four others.", "barrier_eV": 1.75, "each_run_with_its_scf": ["7.7 minutes on 32 vCPUs, with 16 GiB", "8.3 minutes on 32 vCPUs, with 16 GiB"]}, {"method": "RPA+ on HSE06's orbitals", "program": "dft", "how": "HSE06's value, plus the change from HSE06 to exact exchange with random-phase correlation and a local short-range correction, evaluated once on HSE06's orbitals. That is for the whole cell of 96 sites at 500 eV, without the cores' correlation, at the one k-point (½, ½, 0).", "known_error": "It wasn't checked on this sort of defect, and was no nearer than r²SCAN to other guests' measured barriers. Other k-points moved its change by up to 0.05 eV in five hops in Si and Ge.", "barrier_eV": 1.74, "each_run_with_its_scf": ["9.3 minutes on 32 vCPUs, with 22 GiB", "9.0 minutes on 32 vCPUs, with 22 GiB"]}, {"method": "CCSD(T) embedded in RPA+", "program": "dft", "how": "The value in RPA+ on HSE06's orbitals, plus the change when coupled cluster with singles, doubles and perturbative triples replaces it for 56 electrons on and around 1 La, 1 Al and 6 N, in the same cell and at the same k-point. It keeps about 8 to 11 virtual natural orbitals for each occupied one, with an MP2 correction for more. The rest of the crystal stays in RPA+.", "known_error": "It wasn't checked on this sort of defect, and was no nearer than r²SCAN to other guests' measured barriers. A larger region or more virtual orbitals moved it by up to 0.03 eV in five simple closed-shell hops.", "barrier_eV": 1.77, "each_run_with_its_scf_and_rpa": ["27.1 minutes on 32 vCPUs, with 40 GiB", "27.7 minutes on 32 vCPUs, with 39 GiB"]}], "warnings_in_those_runs": {"correlation_precision": "With these settings, the correlated method runs partly below double precision."}, "structures": {"about": "r²SCAN's places in the smaller cell, in Å, of the atoms near the change, at the minimum and then at the saddle, where like atoms are paired by nearness. The saddle needn't lie beside the minimum, so the arrows needn't show a single hop, and an atom's periodic image may be nearer to the guest than the place that is shown. A star marks CCSD(T)'s region.", "unit_cell_ang": [[3.107, 0.0, 0.0], [-1.553, 2.69, 0.0], [0.0, 0.0, 4.978]], "supercell_ang": [[0.0, 0.0, 9.957], [0.0, 10.762, 0.0], [-9.32, 5.381, 0.0]], "atoms": ["La* 0.00 0.00 0.00 → 0.73 0.27 0.60", "Al* 0.00 -2.04 -1.94 → -0.08 -0.36 -1.67", "N* 0.00 -0.39 -3.34 → -0.03 -0.34 -3.46", "N* -1.62 -1.36 -1.15 → -1.57 -1.19 -1.09", "N* 1.61 -1.36 -1.15 → 1.58 -1.18 -1.17", "N* 0.00 1.90 -1.11 → -0.03 1.53 -1.25", "N* 0.00 -3.76 -1.01 → -0.01 -3.85 -0.92", "N* 0.00 -0.29 2.30 → 0.00 -0.28 2.56", "N -1.47 -3.01 -3.38 → -1.57 -3.09 -3.44", "N 1.47 -3.01 -3.38 → 1.55 -3.10 -3.41", "Al 0.00 -4.13 -3.01 → -0.02 -3.91 -2.81", "Al -1.76 -1.12 -3.19 → -1.75 -1.30 -3.14", "Al 1.75 -1.12 -3.19 → 1.70 -1.29 -3.16", "N 1.50 2.38 1.53 → 1.47 2.33 1.66", "N 3.04 -0.33 1.52 → 3.02 -0.32 1.54", "Al 0.00 1.55 -2.93 → -0.04 1.64 -3.27", "Al -1.69 -3.04 -0.28 → -1.55 -2.95 -0.36", "Al 1.69 -3.04 -0.28 → 1.55 -2.96 -0.39", "Al 0.00 1.63 2.40 → -0.08 1.73 2.64", "Al 1.62 -1.24 2.37 → 1.69 -1.36 2.54", "Al 3.12 -0.34 -0.41 → 3.22 -0.35 -0.50", "Al 1.57 2.55 -0.39 → 1.56 2.52 -0.89", "Al -1.58 2.55 -0.39 → -1.55 2.41 -0.41", "N 3.05 1.48 -0.93 → 3.10 1.48 -0.95", "Al 3.08 1.49 2.11 → 3.12 1.52 2.18", "Al -1.63 -1.24 2.37 → -1.64 -1.24 2.37", "Al -3.12 -0.34 -0.41 → -3.08 -0.31 -0.36", "N -1.51 2.38 1.53 → -1.49 2.34 1.56"]}, "run_times": ["r²SCAN single point, in the DFT code, 2 runs (97 atoms): 8 to 10 s each on 16 vCPUs (AMD EPYC, Intel Xeon).", "HSE06 single point, in the DFT code, 2 runs (97 atoms): 29 to 31 s each on 16 vCPUs (AMD EPYC).", "RPA+ single point on r²SCAN's orbitals, in the DFT code, 2 runs (97 atoms): 463 to 501 s each on 32 vCPUs (AMD EPYC).", "RPA+ single point on HSE06's orbitals, in the DFT code, 2 runs (97 atoms): 542 to 560 s each on 32 vCPUs (AMD EPYC).", "CCSD(T) within RPA+ single point on HSE06's orbitals, in the DFT code, 2 runs (97 atoms): 1,626 to 1,664 s each on 32 vCPUs (AMD EPYC)."]}